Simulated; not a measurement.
{"formula": "Hg4NiF10", "space_group": "C2/m", "property": "effective masses", "method": {"name": "r²SCAN+U without spin–orbit coupling or phonons, as the bare bands' conductivity masses, averaged over each edge's carriers at 300 K", "program": "The DFT code and BoltzTraP2 26.3.1"}, "notes": ["A carrier's mass is the harmonic mean over directions.", "The distance to the next band is the least at one k-point, among the states within 0.1 eV of the edge.", "The moments are held in their order, which a real crystal may have lost at 300 K. Another order, even of nearly the same energy, can halve or double a heavy mass.", "Values are capped at 50 mₑ. A heavier mass is only rough, and the interpolation's noise can make it far too light.", "These masses can depend strongly on the U, and with the same U two codes differed by a quarter in one of our tests. Real carriers in such a crystal may hop as small polarons, which are left out.", "The remaining notes are on the crystal's structure and ground state.", "In our tests on five chlorides and bromides, the gap in r²SCAN with a U was up to 1.5 eV too narrow. We have tested no fluoride, whose gap may be several eV too narrow.", "r²SCAN+U can choose the wrong magnetic order, or give one to a crystal that really has none."], "caution": "Some of these results are doubtful; see the notes after them.", "structure": {"cell": {"a": 6.444, "b": 4.1, "c": 15.675, "beta": 100.68}, "sites": [["Hg", "4i", 0.2029, 0, 0.6054], ["Hg", "4i", 0.3889, 0, 0.185], ["Ni", "2a", 0, 0, 0], ["F", "4i", 0.0266, 0, 0.1279], ["F", "4i", 0.1511, 0, 0.4477], ["F", "4i", 0.2529, 0, 0.7617], ["F", "4i", 0.3288, 0, 0.0356], ["F", "4i", 0.4429, 0, 0.3411]], "relaxed_in": "r²SCAN+U (U = 2.4 eV on Ni)", "starting_structure": "a calculated one from the Alexandria database"}, "values": {"electron_mass_mₑ": 0.44, "electron_masses_by_direction_mₑ": {"at 4° from a": 0.37, "along b": 0.42, "at 4° from the normal to the ab plane": 0.6}, "electron_density_of_states_mass_mₑ": 0.44, "effective_density_of_conduction_states_at_300_K_per_cm3": 7.2e+18, "distance_to_the_next_conduction_band_of_its_spin_eV": 0.85, "hole_mass_mₑ": 9.0, "hole_masses_by_direction_mₑ": {"along b": 4.9, "along a": 7.7, "normal to the ab plane": "over 50"}, "hole_density_of_states_mass_mₑ": 8.0, "effective_density_of_valence_states_at_300_K_per_cm3": 5.7e+20, "distance_to_the_next_valence_band_of_its_spin_eV": 0.16}, "ground_state": {"method": "r²SCAN+U", "program": "dft", "energy_above_hull_meV_per_atom": 62, "magnetic_order": "antiferromagnetic"}, "notes_on_the_results": {"notes": ["Holes: 4.89 mₑ along b, 7.67 along a and 16000 normal to the ab plane, with a harmonic mean of 8.95. Their density-of-states mass, with all bands and valleys, is 8.02 mₑ. At the edge's own wavevector, the next band of its spin lies 0.28 eV lower. Among the states within 0.1 eV of the edge, that vertical distance falls to about 0.16 eV.", "The gap of these bands, 1.29 eV, is well under HSE06's, 2.26, but HSE06 can overstate the gaps of such compounds, so either may be the nearer.", "The magnetic cell is twice as large as the crystal's primitive cell. That folds the bands, so the next band can be the same one, brought from another wavevector."], "on_the_method": {"known_error": "We have no test on magnets or on bands as narrow as its holes', whose masses depend strongly on the functional and the U, and whose real carriers often hop as small polarons."}}, "run_times": {"this_property": ["r²SCAN+U single point with band energies, 8 runs (30 atoms, 100 k-points, spin-polarised): from 42 s (bands at 18 k-points) to 3.4 min (bands at 160 k-points) on 16 vCPUs (Intel Xeon), summing to 15 min.", "BoltzTraP2, band interpolation and Boltzmann transport (30 atoms, 16 bands, 342 irreducible k-points): 23 s on 4 vCPUs (AMD EPYC).", "Together these used 3.9 vCPU-hours."]}}